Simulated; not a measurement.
{"formula": "Ti3CAs", "space_group": "Cmcm", "property": "relaxed structure and formation energy", "method": {"name": "r²SCAN", "program": "dft", "known_error": "On compounds other than oxides and halides in our tests, it missed measured formation enthalpies by 0.06 eV per atom and volumes by 1.6% on average. Its competing phases and elements may have used one too. Put on one zero, their energies agreed within 0.13 meV per atom in nine of ten, but about one magnetic run in fifty ended in another state."}, "notes": ["A learned potential took the relaxation's first steps, and DFT finished it. No distortion of lower symmetry was looked for, except any that an order of spins or orbitals brings, so the crystal may be unstable against one.", "The hull is built from a list of measured and predicted phases of these elements, in the same method. Most of those were relaxed by a learned potential and then loosely by DFT, which in a few left the potential's cell as it was.", "In our tests the cohesive energies of 22 transition metals missed by 0.4 eV per atom on average, and a compound carries its elements' errors in proportion.", "The states at the Fermi level are averaged over about 0.1 eV.", "A label such as Ti1 counts that element's sites, in the structure's order.", "Our list of phases has no other structure of this formula, so none was compared."], "values": {"formation_energy_eV_per_atom": -1.031, "energy_above_hull_meV_per_atom": 0, "cohesive_energy_eV_per_atom": 5.94, "band_gap_eV": 0.0, "states_at_fermi_level_per_eV_per_atom": 0.46, "unenhanced_sommerfeld_coefficient_mJ_per_K2_per_mol_of_atoms": 1.09, "density_g_per_cm3": 5.59, "volume_Å3_per_atom": 13.69, "magnetic_order": "none", "dimensions_of_bonding": 3, "is_polar": false, "nearest_neighbours_Å": {"Ti–C": 2.11, "Ti–As": 2.57}, "neighbours": {"Ti1": "2 C at 2.11 Å (149° apart), 3 As (2 at 2.57 and 1 at 3.17 Å) and 10 Ti (4 at 2.97, 4 at 3.05 and 2 at 3.27 Å)", "Ti2": "2 C at 2.15 Å (99° apart), 3 As (2 at 2.62 and 1 at 2.74 Å) and 10 Ti at 2.79 to 3.27 Å", "C": "6 Ti (2 at 2.11 and 4 at 2.15 Å)", "As": "9 Ti (8 at 2.57 to 2.74 and 1 at 3.17 Å)"}, "lowest_mixture_of_other_formulas": [{"formula": "Ti6C4As", "space_group": "Cmcm", "share_of_atoms": 0.55, "formation_energy_eV_per_atom": -1.027, "structure_is_from": "Alexandria"}, {"formula": "Ti2As", "space_group": "Pnma", "share_of_atoms": 0.45, "formation_energy_eV_per_atom": -0.938, "structure_is_from": "OQMD"}], "energy_above_that_mixture_meV_per_atom": -44}, "structure": {"cell": {"a": 3.271, "b": 10.303, "c": 8.122}, "sites": [["Ti", "4c", 0, 0.0543, 0.25], ["Ti", "8f", 0, 0.3709, 0.0522], ["C", "4a", 0, 0, 0], ["As", "4c", 0, 0.747, 0.25]], "relaxed_in": "r²SCAN", "before_relaxation": {"source": "a calculated one from the Alexandria database", "space_group": "Cmcm", "cell": {"a": 3.282, "b": 10.327, "c": 8.161}, "sites": [["Ti", "4c", 0, 0.0542, 0.25], ["Ti", "8f", 0, 0.3711, 0.0513], ["C", "4a", 0, 0, 0], ["As", "4c", 0, 0.7479, 0.25]]}}, "notes_on_the_results": {"notes": ["Through its 2 C and 3 As, Ti1 shares edges with 10 Ti, and corners with 14 Ti (Ti–As/C–Ti 79 to 180°). Through its 2 C and 3 As, Ti2 shares edges with 11 Ti, and corners with 12 Ti (Ti–C/As–Ti 116 to 180°).", "The formation energy is relative to ω-Ti (lower in r²SCAN than its usual form), graphite and black As (not its usual form).", "The relaxed crystal is itself among the listed phases, one from Alexandria.", "No lower state came from starting with parallel or opposed spins."]}, "run_times": {"relaxation_and_ground_state": ["The learned potential PET-MAD, first guess at the structure, which DFT may not use (10 atoms): 14 s on 4 vCPUs (AMD EPYC).", "r²SCAN single point, 8 runs (10 atoms): from 15 s (288 k-points, light settings) to 48 s (288 k-points, spin-polarised, light settings) on 4 vCPUs (AMD EPYC), summing to 3.8 min.", "r²SCAN single point, 3 runs (spin-polarised, light settings): from 10 s (10 atoms, 288 k-points) to 19 s (20 atoms, 144 k-points) on 16 vCPUs (AMD EPYC), summing to 46 s.", "r²SCAN relaxation (10 atoms, 288 k-points, 6 steps): 13 s on 16 vCPUs (AMD EPYC).", "r²SCAN single point with band energies (10 atoms, 324 k-points, bands at 286 k-points): 8 s on 16 vCPUs (AMD EPYC).", "Together these used 34 vCPU-minutes."]}}